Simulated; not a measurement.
{"formula": "Ba4MnRuO8", "space_group": "Cmmm", "property": "orbital make-up of the electronic states", "method": {"name": "r²SCAN+U (U = 1.7 eV on Mn), with Löwdin's projections of the states", "program": "our DFT code", "known_error": "In our tests on eleven compounds of Cr to Ni, VASP's U, which acts on other orbitals than our DFT code's, gave the d states 1 to 9 points more of the valence edge, in one made the lowest empty state another band's, and moved the d states' centre up by up to 0.4 eV and the anion's p down by up to 0.6 in the five where those were compared, while another choice of orbitals often changes a share by 10 to 60% of itself."}, "notes": ["Our DFT code projects the states on free atoms' orbitals, made orthogonal by Löwdin's method, and our own script averages over energy, so counts and shares are approximate.", "A shell's centre is the mean energy of the middle 80% of its filled states, over all its element's atoms, and its marks are the means around their 10% and 90% points. Its count includes its share of the bonds, so a formally empty shell has one too.", "What a shell has below the lowest energy that is counted, as in the 2s bands of N, O and F, is left out, so its count can be short.", "Energies are from the valence-band top, and states are counted down to −12 eV, or −17 for Ba 5p. A shell may have gaps between its marks, so its centre is a mean and needn't be a level. Weight in a distant band can pull a mark far out, and the centre too.", "The U lowers the filled states of the shell that it acts on and raises the empty ones, so these figures depend on its size.", "The shares of the highest filled and the lowest empty state are means over any states that are degenerate with them. Those within 0.3 eV can differ, since a flatter band nearby can outweigh that state.", "The rest of the states lies in shells that aren't named, such as most elements' outer s, or in no orbital, as between the atoms. Most metals' empty p shells aren't projected on, so their neighbours' counts and shares take in part of that weight.", "The empty d shell of Ba is projected on for the shares, and not for the counts.", "The d shell of Ba is wide enough to take in part of the neighbours' states, so its weight in the filled states can be too high.", "These states are calculated without spin–orbit coupling, which would split Ba 5p.", "The remaining notes are on the crystal's structure and ground state.", "r²SCAN+U can choose the wrong magnetic order, or give one to a crystal that really has none."], "caution": "The crystal's structure or ground state is in some doubt; see the notes after the results.", "values": {"filled_shells": {"Ba 5p": {"electrons_per_atom": 5.9, "centre_eV": -11.66, "lower_mark_eV": -12.1, "upper_mark_eV": -10.5}, "Mn 3d": {"electrons_per_atom": 4.9, "centre_eV": -3.78, "lower_mark_eV": -5.4, "upper_mark_eV": -1.2}, "Ru 4d": {"electrons_per_atom": 5.6, "centre_eV": -4.55, "lower_mark_eV": -6.3, "upper_mark_eV": -0.8}, "O 2p": {"electrons_per_atom": 5.2, "centre_eV": -2.81, "lower_mark_eV": -5.5, "upper_mark_eV": -1.3}}, "shares_within_0.3_eV_of_the_valence_band_top_percent": {"O 2p": 55, "Mn 3d": 39, "Ru 4d": 1, "the rest": 4}, "shares_within_0.3_eV_of_the_conduction_band_bottom_percent": {"Ru 4d": 57, "O 2p": 29, "Ba 5d": 6, "Mn 3d": 4, "the rest": 4}, "shares_of_the_highest_filled_state_percent": {"O 2p": 57, "Mn 3d": 39, "the rest": 3}, "shares_of_the_lowest_empty_state_percent": {"Mn 3d": 42, "O 2p": 20, "Ru 4d": 19, "Ba 5d": 4, "the rest": 16}}, "structure": {"cell": {"a": 5.75, "b": 13.087, "c": 5.748}, "sites": [["Ba", "4i", 0, 0.3557, 0], ["Ba", "4j", 0, 0.1425, 0.5], ["Mn", "2a", 0, 0, 0], ["Ru", "2c", 0.5, 0, 0.5], ["O", "4i", 0, 0.1476, 0], ["O", "4j", 0, 0.3477, 0.5], ["O", "8o", 0.2593, 0, 0.2587]], "relaxed_in": "r²SCAN+U (U = 1.7 eV on Mn)", "starting_structure": "a guess, made by putting other elements into another crystal's structure, and relaxing or resizing it with learned potentials"}, "ground_state": {"method": "r²SCAN+U", "program": "our DFT code", "energy_above_hull_meV_per_atom": 0, "magnetic_order": "antiferromagnetic", "kind_of_order_is_decided_in_this_method": false}, "notes_on_the_results": {"notes": ["The highest energy at which Ba 5p holds most of the states is −11.29 eV, and the next band begins 4.40 eV above that.", "The remaining notes are on the crystal's structure and ground state.", "The magnetic order is undecided, since the lowest states are too close to rank with confidence.", "The electrons with a U may settle in several states, and this is the lowest that a search found in this cell.", "The crystal has moments on Ru, which has no U, and in our tests on such compounds the gap in r²SCAN+U was typically a third of HSE06's.", "The ground state leaves out spin–orbit coupling, which is strong on Ru, and can change or remove the moments, and with them the order and any gap."]}, "run_times": {"this_property": ["Our DFT code, r²SCAN+U single point with density of states, 2 runs (28 atoms, 75 k-points, 500-point k-mesh for the density of states, spin-polarised): 2.4 to 2.6 min each on 16 vCPUs (AMD EPYC).", "Of these, the runs added for the analysis of the shells (methods run: r²SCAN+U) used 39 vCPU-minutes.", "Of these, the runs added for the analysis of the band edges (methods run: r²SCAN+U) used 42 vCPU-minutes.", "A calculation may also rest on runs that weren't added for it."]}}